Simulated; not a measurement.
{"formula": "Li6NiO4", "space_group": "Pmmn", "property": "relaxed structure and formation energy", "method": {"name": "r²SCAN+U (U = 2.4 eV on Ni)", "program": "dft", "known_error": "On oxides and halides with a U in our tests, it missed measured formation enthalpies by 0.03 eV per atom and volumes by 1% on average. Its competing phases and elements may have used any of our builds. Put on one zero, their energies agreed within 0.13 meV per atom in nine of ten, but about one magnetic run in fifty ended in another state."}, "notes": ["A learned potential took the relaxation's first steps, and DFT finished it. No distortion of lower symmetry was looked for, except any that an order of spins or orbitals brings, so the crystal may be unstable against one.", "The hull is built from a list of measured and predicted phases of these elements, in the same method. Most of those were relaxed by a learned potential and then loosely by DFT, which in a few left the potential's cell as it was.", "The energies of the metals with a U, and of O₂, F₂ and Cl₂, each have a shift that is fitted to measured formation enthalpies.", "A label such as Li1 counts that element's sites, in the structure's order.", "The formation energy is relative to bcc Li, Ni's fitted energy and O₂'s fitted energy.", "The relaxed crystal is itself among the listed phases, one from the Materials Project.", "Its gap is called direct or indirect in the zone of the magnetic cell, which is twice as large as the crystal's primitive cell and folds its bands.", "In our tests on oxides of divalent Mn or Ni, the gap in r²SCAN with a U was mostly too narrow, by up to 1.8 eV.", "r²SCAN+U can choose the wrong magnetic order, or give one to a crystal that really has none.", "With a U, an order of the d orbitals can distort a crystal far more than it really does."], "caution": "Some of these results are doubtful; see the notes after them.", "values": {"formation_energy_eV_per_atom": -1.848, "energy_above_hull_meV_per_atom": 38, "band_gap_eV": 2.98, "gap_is_direct": true, "least_direct_gap_eV": 2.98, "density_g_per_cm3": 2.81, "volume_Å3_per_atom": 8.83, "magnetic_order": "antiferromagnetic", "kind_of_order_is_decided_in_this_method": true, "net_moment_μB_per_formula_unit": 0.0, "dimensions_of_bonding": 3, "is_polar": false, "nearest_neighbours_Å": {"Li–O": 1.88, "Ni–O": 1.98}, "neighbours": {"Li1": "4 O (2 at 1.88 and 2 at 1.94 Å) [LiO₄ tetrahedron, angles 104 to 111°]", "Li2": "4 O (2 at 1.88 and 2 at 1.95 Å) [LiO₄ tetrahedron, angles 104 to 111°]", "Li3": "4 O at 1.96 to 2.10 Å [LiO₄, with angles of 97 to 132°]", "Ni": "4 O at 1.98 Å [NiO₄ tetrahedron, angles 104 to 128°]", "O1": "6 Li at 1.88 to 2.05 Å and 1 Ni at 1.98 Å", "O2": "6 Li at 1.88 to 2.10 Å and 1 Ni at 1.98 Å"}, "shortest_distances_of_other_pairs_Å": {"Li–Li": 2.29, "Li–Ni": 2.59}, "lowest_mixture_of_other_formulas": [{"formula": "Li2O", "space_group": "Fm-3m", "share_of_atoms": 0.545, "formation_energy_eV_per_atom": -2.031, "structure_is_from": "the Materials Project"}, {"formula": "Li2NiO2", "space_group": "P-3m1", "share_of_atoms": 0.455, "formation_energy_eV_per_atom": -1.713, "structure_is_from": "the Materials Project"}], "energy_above_that_mixture_meV_per_atom": 38}, "structure": {"origin_choice": 2, "cell": {"a": 6.407, "b": 6.603, "c": 4.593}, "sites": [["Li", "2a", 0.25, 0.25, 0.2003], ["Li", "2a", 0.25, 0.25, 0.7007], ["Li", "8g", 0.0313, 0.5311, 0.7529], ["Ni", "2b", 0.25, 0.75, 0.2702], ["O", "4e", 0.25, 0.0189, 0.4601], ["O", "4f", 0.01, 0.25, 0.9633]], "relaxed_in": "r²SCAN+U (U = 2.4 eV on Ni)", "before_relaxation": {"source": "a calculated one from the Alexandria database", "space_group": "P4_2/nmc", "origin_choice": 2, "cell": {"a": 6.6, "c": 4.662}, "sites": [["Li", "4d", 0.25, 0.25, 0.1993], ["Li", "8f", 0.5316, 0.4684, 0.25], ["Ni", "2a", 0.75, 0.25, 0.75], ["O", "8g", 0.25, 0.0137, 0.4605]]}}, "notes_on_the_results": {"notes": ["The lowest orders that were compared lie within 1 meV per magnetic atom of each other, so in this method the crystal would order only below about 10 K, if at all, unless other pairs of spins couple more strongly.", "The crystal's relaxation began in space group P4_2/nmc with 22 atoms in the primitive cell, and didn't keep that symmetry.", "Through their 4 O, Li1 and Li2 each share edges with 6 Li, and corners with 8 Li (Li–O–Li 102 to 124°) and 4 Ni. Through its 4 O, Li3 shares edges with 4 Li and 1 Ni, and corners with 12 Li (Li–O–Li 91 to 165°) and 2 Ni. Through its 4 O, Ni shares edges with 4 Li, and corners with 16 Li.", "The Li₂NiO₂ in the mixture lies 56 meV per atom below a measured form, which is in space group Immm (COD 1538527).", "Another structure of this formula, one from the Materials Project in space group Cmm2, lies 1 meV per atom above the crystal, which counts as a tie, and has nearly the same volume.", "Occupations of the d shells' natural orbitals, out of 1 for each spin, with U = 2.4 eV on Ni: Ni, majority 1.00 × 2, 0.99 × 3 and minority 1.00 × 2, 0.99, 0.15, 0.13.", "The electrons with a U may settle in several states, and this is the lowest that a search found in this cell. The orbitals with a U have less symmetry than the starting structure, and the atoms were free to follow."]}, "run_times": {"relaxation_and_ground_state": ["The learned potential PET-OMat, first guess at the structure, which DFT may not use (22 atoms): 10 s on 4 vCPUs (Intel Xeon).", "r²SCAN+U single point (22 atoms, 48 k-points, spin-polarised): 27 s on 4 vCPUs (Intel Xeon).", "r²SCAN+U search for the lowest filling of the orbitals, 3 runs (spin-polarised, light settings): from 28 s (44 atoms, 2×2×2 k-mesh) to 3.9 min (22 atoms, 16 k-points) on 4 vCPUs (Intel Xeon), summing to 5.2 min.", "r²SCAN+U single point, 15 runs (22 atoms): from 9 s (45 k-points, light settings) to 26 s (48 k-points, spin-polarised) on 4 vCPUs (Intel Xeon), summing to 4.3 min.", "r²SCAN+U single point, 14 runs (spin-polarised): from 7 s (44 atoms, 24 k-points, light settings) to 57 s (44 atoms, 96 k-points) on 16 vCPUs (Intel Xeon), summing to 3.8 min.", "r²SCAN+U relaxation, 2 runs (22 atoms, 48 k-points, spin-polarised): 13 s (4 steps) and 19 s (7 steps) on 16 vCPUs (Intel Xeon).", "r²SCAN+U single point with band energies, 2 runs (44 atoms, 96 k-points, spin-polarised): 39 s (bands at 15 k-points) and 48 s (bands at 78 k-points) on 16 vCPUs (Intel Xeon).", "Together these used 2.2 vCPU-hours."]}}